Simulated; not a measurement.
{"formula": "AgF", "space_group": "Fm-3m", "property": "a first look at the phonon spectrum and its stability", "method": {"name": "harmonic phonons in a learned potential, starting from the crystal as relaxed in r²SCAN", "program": "the learned potential PET-MAD", "settings": {"potential": "PET-MAD"}, "run_in": "PET-MAD", "by_quantity": ["highest phonon at Γ without LO–TO splitting: PET-MAD, harmonic, on a structure that the potential relaxed and DFT didn't"], "in_general": "The potential, and not DFT, relaxes the crystal. Force constants come from moving each atom in a supercell. A potential has no electric fields or spins, so the LO–TO splitting is missing. In PET-MAD, 14 of 217 non-magnetic crystals known at room temperature have imaginary modes, and nine in ten of the stable ones' entropies lie within 8% of measured ones (CRC Handbook; Robie and Hemingway, 1995). The potential gives the forces, and no DFT is run. Our own scripts relax the crystal, and find the force constants and frequencies at the calculated wavevectors. phonopy interpolates, and the scripts sum over its modes."}, "notes": ["Dispersion: every mode's frequency in cm⁻¹ along three lines from Γ, in the reciprocal axes of the conventional cell, up to the wave that doubles the primitive cell. A point with * is interpolated."], "caution": "Some of these results are doubtful; see the notes after them.", "values": {"has_no_imaginary_phonon_by_a_learned_potential": false, "lowest_optical_phonon_at_Γ_(negative_if_imaginary)_by_a_learned_potential_in_cm⁻¹": 203, "highest_phonon_at_Γ_without_the_LO_shift_by_a_learned_potential_in_cm⁻¹": 203, "lowest_phonon_among_the_waves_that_double_the_cell_(negative_if_imaginary)_by_a_learned_potential_in_cm⁻¹": -54, "most_imaginary_phonon_(negative_or_0_if_there_is_none)_by_a_learned_potential_in_cm⁻¹": -54, "top_of_the_phonon_spectrum_by_a_learned_potential_in_cm⁻¹": 296, "mean_phonon_frequency_by_a_learned_potential_in_cm⁻¹": null, "ratio_of_the_lowest_phonon_gap's_upper_edge_to_its_lower_(1_if_there_is_no_gap)_by_a_learned_potential": null, "zero-point_energy_by_a_learned_potential_in_meV_per_atom": null, "vibrational_entropy_at_298_K_by_a_learned_potential_in_J/(K·mol_of_atoms)": null, "harmonic_heat_capacity_at_298_K_by_a_learned_potential_in_J/(K·mol_of_atoms)": null}, "structure": {"cell": {"a": 4.921}, "sites": [["Ag", "4a", 0, 0, 0], ["F", "4b", 0.5, 0.5, 0.5]], "relaxed_in": "r²SCAN", "starting_structure": "a measured one from the Crystallography Open Database"}, "notes_on_the_results": {"notes": ["Harmonic phonons in the learned potential PET-MAD, which learned r²SCAN, from moving each atom in a supercell at least 17 Å across. The potential itself relaxed the crystal, to 14.90 Å³ per atom, and every value here is for that structure, which DFT didn't relax.", "Stability: there are imaginary modes at 7 of the 11 wavevectors that were calculated. The lowest mode is 54i cm⁻¹ at X. It has 78% of its kinetic energy on Ag and 22% on F, and moves the atoms mostly along the wavevector. F moves furthest. So in this potential the crystal would distort at 0 K. A potential can invent such a mode, and only DFT can settle it.", "At Γ the optical modes are at 203 (×3) cm⁻¹. The whole spectrum's top is 296 cm⁻¹.", "On the zone's boundary, where a wave doubles the cell, the lowest mode at each point is 54i cm⁻¹ at X and 76 cm⁻¹ at L.", "The following don't count as values, since they need every mode to be real. With every imaginary mode, which is 17.7% of all, taken as a real one of the same size, the sums over the zone give a mean frequency of 130 cm⁻¹, a zero-point energy of 24.1 meV per atom, and at 298 K an entropy of 45.1 and a heat capacity of 23.8 J/(K·mol of atoms).", "Along (ζ, 0, 0), ζ = 0: 0 (×3), 203 (×3); ζ = 1/4*: 7i (×2), 60, 206 (×2), 235; ζ = 1/2: 28i (×2), 104, 209 (×2), 237; ζ = 3/4*: 37i (×2), 72, 214 (×2), 222; ζ = 1: 54i, 38i (×2), 216 (×2), 226.", "Along (ζ, ζ, 0), ζ = 0: as above; ζ = 1/4: 21i, 39, 72, 164, 206, 274; ζ = 1/2: 39i, 69, 109, 109, 213, 263; ζ = 3/4: 50i, 33i, 75, 180, 222, 234; ζ = 1: 54i, 38i (×2), 216 (×2), 226.", "Along (ζ, ζ, ζ), ζ = 0: as above; ζ = 1/8*: 18 (×2), 44, 194 (×2), 249; ζ = 1/4*: 35 (×2), 80, 167 (×2), 293; ζ = 3/8*: 57 (×2), 110, 131 (×2), 295; ζ = 1/2: 76 (×2), 105 (×2), 119, 294."], "on_the_method": {"caveats": ["Stability: there are imaginary modes at 7 of the 11 wavevectors that were calculated.", "The following don't count as values, since they need every mode to be real. With every imaginary mode, which is 17.7% of all, taken as a real one of the same size, the sums over the zone give a mean frequency of 130 cm⁻¹, a zero-point energy of 24.1 meV per atom, and at 298 K an entropy of 45.1 and a heat capacity of 23.8 J/(K·mol of atoms)."]}}, "run_times": {"this_calculation": ["The learned potential PET-MAD, relaxation, and finite-displacement phonons in a supercell (256 atoms, 12 displacements): 29 s on 4 vCPUs (AMD EPYC).", "phonopy, phonon spectrum and thermal properties from given force constants (2 atoms): 3 s on 4 vCPUs (AMD EPYC).", "phonopy, phonon dispersion from given force constants (2 atoms): 2 s on 4 vCPUs (AMD EPYC).", "Together these used 2.3 vCPU-minutes."]}}